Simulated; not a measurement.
{"formula": "InP5", "space_group": "Pmc2_1", "property": "relaxed structure and formation energy", "method": {"name": "r²SCAN+rVV10", "program": "dft"}, "notes": ["A learned potential took the relaxation's first steps, and DFT finished it. No distortion of lower symmetry was looked for, except any that an order of spins or orbitals brings, so the crystal may be unstable against one.", "The hull is built from a list of measured and predicted phases of these elements, in the same method. Most of those were relaxed by a learned potential and then loosely by DFT, which in a few left the potential's cell as it was.", "A label such as In1 counts that element's sites, in the structure's order.", "The formation energy is relative to fcc In and black P (measured enthalpies usually start from red P or else from white P, which lies higher).", "Our list of phases has no other structure of this formula, so none was compared."], "caution": "Some of these results are doubtful; see the notes after them.", "structure": {"cell": {"a": 6.447, "b": 6.603, "c": 11.988}, "sites": [["In", "2a", 0, 0.0239, 0], ["In", "2b", 0.5, 0.2455, 0.3318], ["P", "2a", 0, 0.3619, 0.2941], ["P", "2a", 0, 0.3121, 0.8195], ["P", "2a", 0, 0.3952, 0.1158], ["P", "2b", 0.5, 0.1421, 0.9793], ["P", "2b", 0.5, 0.3209, 0.8247], ["P", "2b", 0.5, 0.3847, 0.1066], ["P", "4c", 0.251, 0.394, 0.568], ["P", "4c", 0.2528, 0.1831, 0.7172]], "relaxed_in": "r²SCAN+rVV10", "before_relaxation": {"source": "a guess, made by putting other elements into another crystal's structure, and relaxing or resizing it with learned potentials", "space_group": "Pmc2_1", "cell": {"a": 6.477, "b": 7.138, "c": 12.271}, "sites": [["In", "2a", 0, 0.0624, 0], ["In", "2b", 0.5, 0.2345, 0.3354], ["P", "2a", 0, 0.3497, 0.3001], ["P", "2a", 0, 0.3516, 0.8309], ["P", "2a", 0, 0.3947, 0.1277], ["P", "2b", 0.5, 0.1848, 0.9852], ["P", "2b", 0.5, 0.3547, 0.8357], ["P", "2b", 0.5, 0.393, 0.1148], ["P", "4c", 0.2476, 0.4042, 0.584], ["P", "4c", 0.2517, 0.2242, 0.735]]}}, "values": {"formation_energy_eV_per_atom": -0.014, "energy_above_hull_meV_per_atom": 103, "cohesive_energy_eV_per_atom": 3.41, "band_gap_eV": 0.65, "gap_is_direct": false, "least_direct_gap_eV": 0.91, "density_g_per_cm3": 3.51, "volume_Å3_per_atom": 21.26, "magnetic_order": "none", "dimensions_of_bonding": 3, "is_polar": true, "nearest_neighbours_Å": {"P–P": 2.15, "In–P": 2.82}, "neighbours": {"In1": "8 P (2 at 2.82 to 2.88 and 6 at 3.30 to 3.36 Å, the nearest two 78° apart) [1 more P at 3.55 Å]", "In2": "7 P at 2.85 to 3.40 Å [2 more P at 3.53 Å]", "P1": "2 P at 2.15 and 2.17 Å (92° apart) and 2 In at 3.34 Å", "P2 and P3": "3 P at 2.15 to 2.21 Å and 1 In at 2.82 to 2.88 Å", "P4": "2 P at 2.20 and 2.21 Å (101° apart) and 3 In (1 at 3.11 and 2 at 3.33 Å)", "P5 and P6": "3 P at 2.20 to 2.24 Å and 1 In at 2.85 to 2.86 Å", "P7": "3 P (1 at 2.21, 1 at 2.22 and 1 at 2.27 Å) and 2 In at 3.30 and 3.40 Å", "P8": "3 P (1 at 2.21, 1 at 2.24 and 1 at 2.27 Å) and 1 In at 3.36 Å"}, "lowest_mixture_of_other_formulas": [{"formula": "P", "share_of_atoms": 0.667}, {"formula": "InP", "space_group": "F-43m", "share_of_atoms": 0.333, "formation_energy_eV_per_atom": -0.353, "structure_is_from": "the Materials Project"}], "energy_above_that_mixture_meV_per_atom": 103}, "notes_on_the_results": {"notes": ["With a gap as narrow as this crystal's, r²SCAN+rVV10 can put the wrong valley lowest, as it does in Ge.", "Through its 8 P, In1 shares edges with 2 In, and corners with 2 In. Through its 7 P, In2 shares edges with 2 In, and corners with 2 In.", "The crystal's strongest bonds, judged by their lengths, formed layers before its relaxation, and now form a three-dimensional network. A bond that joins them, In–P, has shortened from 3.51 to 3.11 Å.", "No moments survive from a start with parallel spins.", "The band gap is indirect, from a point near k = (0.39, 0, 0) to a point near k = (0, 0.41, 0). The least direct gap lies at a point near k = (0, 0.37, 0.09). Here k is in the reciprocal axes of the conventional cell.", "At its size, the gap in r²SCAN+rVV10 is typically 20 to 40% too narrow, by our tests, and can be under half the real one."], "on_the_method": {"known_error": "On compounds with a large volume per atom in our tests, it missed measured formation enthalpies by 0.06 eV per atom and volumes by 1.7% on average. Its competing phases and elements may have used any of our builds. Put on one zero, their energies agreed within 0.13 meV per atom in nine of ten, but about one magnetic run in fifty ended in another state."}}, "run_times": {"relaxation_and_ground_state": ["The learned potential PET-MAD, first guess at the structure, which DFT may not use (24 atoms): 10 s on 4 vCPUs (AMD EPYC).", "r²SCAN+rVV10 single point (24 atoms, 18 k-points, spin-polarised): 31 s on 4 vCPUs (AMD EPYC).", "r²SCAN+rVV10 relaxation, 3 runs (24 atoms): from 14 s (72 k-points, 2 steps) to 21 s (48 k-points, 7 steps) on 16 vCPUs (AMD EPYC), summing to 52 s.", "r²SCAN+rVV10 single point with band energies, 3 runs (24 atoms, 48 k-points): from 14 s (bands at 26 k-points) to 28 s (bands at 72 k-points) on 16 vCPUs (AMD EPYC), summing to 57 s.", "Together these used 32 vCPU-minutes."]}}